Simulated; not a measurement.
{"formula": "Ca2RhIrO6", "space_group": "C2/m", "property": "electric field gradients and quadrupole couplings", "method": {"name": "r²SCAN", "program": "dft", "known_error": "These runs use the DFT code's usual PAW data, as the ground state did."}, "notes": ["The gradients are for atoms at rest. Vzz is the tensor's principal value of largest size. A coupling is the size of eQVzz/h, for the isotope's tabulated quadrupole moment Q (Stone, IAEA, INDC(NDS)-0833, 2021). A site's number counts its element's sites in the structure's order.", "Spin–orbit coupling is left out, which can move the gradients at and beside Ir. In our tests it moved some heavy elements' by next to nothing, and Bi's in Bi₂Se₃ by over half.", "The gradients are those of the magnetic state, whose order, uneven filling of the orbitals or slight distortion can give a site a gradient or an asymmetry that the structure's symmetry forbids. Where it makes a site's atoms differ, the largest is given. An NQR line leaves out the hyperfine field of that order, which would split it.", "The gradient at Ir depends on how its open d shell is filled, which spin–orbit coupling, left out here, can change. In our tests on four salts of Fe with nearly degenerate d orbitals, the splittings were mostly 1.6 to 3 times too large.", "The remaining notes are on the crystal's structure and ground state.", "Without a U, r²SCAN can turn an insulating oxide or halide with moments into a metal.", "The magnetic orders were compared without spin–orbit coupling, which is strong on Rh and Ir, and can change which is lowest.", "r²SCAN can give a metal moments that are too large, or that the real one lacks, and can choose the wrong order."], "caution": "Some of these results are doubtful; see the notes after them.", "structure": {"cell": {"a": 9.786, "b": 3.139, "c": 7.299, "beta": 90.09}, "sites": [["Ca", "4i", 0.2491, 0, 0.2427], ["Rh", "2a", 0, 0, 0], ["Ir", "2c", 0, 0, 0.5], ["O", "4i", 0.0772, 0, 0.7465], ["O", "4i", 0.3728, 0, 0.9492], ["O", "4i", 0.375, 0, 0.5526]], "relaxed_in": "r²SCAN", "starting_structure": "a calculated one from the Materials Project"}, "values": {"sites": {"Ca": {"Vzz_1e21_V_per_m2": 0.84, "asymmetry": 0.24, "isotope": "43Ca", "quadrupole_coupling_size_MHz": 0.828, "highest_NQR_line_MHz": 0.176}, "Rh": {"Vzz_1e21_V_per_m2": -4.78, "asymmetry": 0.44}, "Ir": {"Vzz_1e21_V_per_m2": -3.04, "asymmetry": 0.69, "Vzz_axis": "at 63° to its shortest bond (to O)", "isotope": "191Ir", "quadrupole_coupling_size_MHz": 60.0, "highest_NQR_line_MHz": 32.3}, "O1": {"Vzz_1e21_V_per_m2": 8.98, "asymmetry": 0.45, "isotope": "17O", "quadrupole_coupling_size_MHz": 5.56, "highest_NQR_line_MHz": 1.61}, "O2": {"Vzz_1e21_V_per_m2": -8.01, "asymmetry": 0.69, "isotope": "17O", "quadrupole_coupling_size_MHz": 4.96, "highest_NQR_line_MHz": 1.38}, "O3": {"Vzz_1e21_V_per_m2": -7.78, "asymmetry": 0.92, "isotope": "17O", "quadrupole_coupling_size_MHz": 4.82, "highest_NQR_line_MHz": 1.29}}}, "ground_state": {"method": "r²SCAN", "program": "dft", "energy_above_hull_meV_per_atom": 5, "magnetic_order": "ferromagnetic", "kind_of_order_is_decided_in_this_method": false}, "notes_on_the_results": {"notes": ["By Löwdin's projections in the DFT code, Ir's d orbitals hold 6.95 electrons, and dxy + dx²−y² − (dxz + dyz)/2 − dz² is −0.26, with z along the axis of Vzz. These counts move charge from anions to cations, so they compare only between sites with like neighbours, and to about 0.03 electron. A positive imbalance makes Vzz more positive, but uneven p orbitals, which aren't counted, often outweigh it.", "The gradient at Ir is less sure than the known error says.", "At Ca, Rh, O1, O2 and O3, a coarser mesh of k-points may change the gradient by up to a quarter, or by 0.04 × 10²¹ V/m² where it is small.", "Where the asymmetry is near 1, Vzz's sign and axis say little.", "The remaining notes are on the crystal's structure and ground state.", "The magnetic order is undecided, since the lowest states are too close to rank with confidence.", "Spin–orbit coupling takes the ground state's density of states at the Fermi level from 0.23 to 0.28 per eV per atom."]}, "run_times": {"this_property": ["r²SCAN single point with electric field gradients (10 atoms, 3,456 k-points, spin-polarised): 2.0 min on 16 vCPUs (Intel Xeon).", "r²SCAN single point with electric field gradients on a coarser k-mesh as a check (10 atoms, 1,600 k-points, spin-polarised): 52 s on 16 vCPUs (Intel Xeon).", "r²SCAN single point (10 atoms, 960 k-points, spin-polarised): 51 s on 16 vCPUs (AMD EPYC).", "Together these used 59 vCPU-minutes."]}}